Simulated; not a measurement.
{"formula": "In3Te", "space_group": "Imma", "property": "dilute substitutional solute", "of": {"solute": "Al"}, "method": {"name": "r²SCAN+rVV10 supercell, relaxed in a fixed cell and corrected for its strain", "program": "dft", "known_error": "In pure non-magnetic metals, plain r²SCAN missed 22 measured heats of solution by 0.13 eV on average and up to 0.5, 32 changes of volume by 0.6 Å³ and up to 3.8, with transition metals' the worst, and 18 bindings with a vacancy by 0.07 eV and up to 0.2, and all three heats at saturation were 0.3 to 0.7 eV too high; no compound was checked."}, "notes": ["One atom of Al took the place of one of Te or In in a supercell of 48 atoms that repeats every 11.4 Å, and the atoms were relaxed in the fixed cell. Each of three unlike sites was calculated.", "An element's sites are numbered in the order in which the structure lists them.", "The values leave out spin–orbit coupling."], "caution": "The crystal's structure or ground state is in some doubt; see the notes after the results.", "structure": {"cell": {"a": 8.324, "b": 8.37, "c": 6.52}, "sites": [["In", "4e", 0, 0.25, 0.0958], ["In", "8g", 0.25, 0.0135, 0.25], ["Te", "4e", 0, 0.25, 0.6383]], "relaxed_in": "r²SCAN+rVV10", "starting_structure": "a calculated one from the Alexandria database"}, "values": {"replaces": "Te", "heat_of_solution_from_its_element_eV": 0.46, "chemical_potential_of_the_replaced_atom_for_that_heat_from_its_element_eV": -0.88, "heat_of_solution_at_saturation_eV": 0.5, "change_of_volume_Å3_per_solute_atom": -14.9}, "ground_state": {"method": "r²SCAN+rVV10", "program": "dft", "energy_above_hull_meV_per_atom": 54, "magnetic_order": "none"}, "notes_on_the_results": {"notes": ["Its heat of solution on Te is 0.46 eV, counted from fcc Al (space group Fm-3m). By these energies the host lies above a mixture of other phases, and so can't grow in equilibrium. The conditions that those would set stand in for its growth, with a chemical potential, counted from the element at 0 K, of −0.88 eV for Te. The heat would be 0.47 eV on In1 and 0.47 eV on In2. At saturation the heat on Te is 0.50 eV, with chemical potentials, counted from the elements at 0 K, of −0.04 eV for Al and −0.88 eV for Te, in equilibrium with elemental In, solid In₄Te₃ from the Materials Project and solid InAlTe₂ from Alexandria. That heat depends on how stable solid InAlTe₂ really is, for which only a predicted structure was used. The higher the heat at saturation, the less dissolves. The host lies 54 meV per atom above its competing phases of other formulas, and is taken as level with them for the chemical potentials, which is a convention: setting them by the host and some of those phases could move a heat by many times that much.", "With the Al on Te, relaxing moves the nearest atoms: 6 In by 0.08 to 0.46 Å inwards. The Al ends 0.39 Å off the site, and as nearest neighbours has 6 In at 2.90 to 3.07 Å. By the cell's stress and the host's bulk modulus, each atom of Al would shrink the crystal by 14.9 Å³, or 53% of a mean atom's volume. For the fixed cell's strain, 0.01 eV has been taken off its energy there. This state has no moments, and no run started with one on the solute.", "On In1 the Al would change the volume by −8.9 Å³, and has 2 Te at 2.73 to 3.60 Å and 4 In at 2.92 Å. On In2 it would change the volume by −6.4 Å³, and has 2 Te at 2.78 Å and 4 In at 2.89 to 3.15 Å.", "No site between the atoms was calculated. Each cell was relaxed again after the Al had been pushed 0.3 Å off its place, so that no symmetry could hold it. That gained no more than 0.02 eV. A lower form may still have been missed. Zero-point motion and the entropy of vibrations are left out.", "The remaining notes are on the crystal's structure and ground state.", "The crystal's relaxation moved far from the starting structure.", "The crystal's relaxation began in space group Pnma with 16 atoms in the primitive cell, and ended within 0.03 Å of the higher symmetry of space group Imma."]}, "run_times": {"this_property": ["Choice of a supercell: 3 s on 16 vCPUs (AMD EPYC).", "r²SCAN+rVV10 single point (8 atoms, 750 k-points): 32 s on 4 vCPUs (AMD EPYC).", "r²SCAN+rVV10 single point, 8 runs: from 13 s (8 atoms, 750 k-points) to 7.0 min (48 atoms, 5×5×5 k-mesh) on 16 vCPUs, summing to 26 min.", "r²SCAN+rVV10 relaxation in a fixed cell, 9 runs (48 atoms, 18 k-points): from 42 s to 1.9 min (both of those: 5 steps) on 16 vCPUs, summing to 9.8 min.", "Together these used 9.7 vCPU-hours.", "Its runs, timed or not, include those on the perfect crystal, but not any shared ones behind its elements' energies and its competing phases."]}}